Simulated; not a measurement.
{"formula": "SrFeOSe", "space_group": "Pnma", "property": "electric field gradients and quadrupole couplings", "method": {"name": "r²SCAN", "program": "dft", "known_error": "In our tests on 74 crystals, none a known magnet or with a U, 83 quadrupole couplings lay typically 10% from the measured ones, but small ones can be far off, and in four salts with nearly degenerate d orbitals Fe's Mössbauer splittings were mostly 1.6 to 3 times too large."}, "notes": ["The gradients are for atoms at rest. Vzz is the tensor's principal value of largest size. A coupling is the size of eQVzz/h, for the isotope's tabulated quadrupole moment Q (Stone, IAEA, INDC(NDS)-0833, 2021).", "The gradients are those of the magnetic state, whose order, uneven filling of the orbitals or slight distortion can give a site a gradient or an asymmetry that the structure's symmetry forbids. Where it makes a site's atoms differ, the largest is given. An NQR line leaves out the hyperfine field of that order, which would split it.", "The remaining notes are on the crystal's structure and ground state.", "r²SCAN can choose the wrong magnetic order, or give one to a crystal that really has none.", "r²SCAN puts the magnetic metals Cr, Fe and Co too low in energy beside many of their compounds, so this crystal's energy above the hull may be too high."], "caution": "Some of these results are doubtful; see the notes after them.", "values": {"sites": {"Sr": {"Vzz_1e21_V_per_m2": -5.56, "asymmetry": 0.94, "isotope": "87Sr", "quadrupole_coupling_size_MHz": 41.0, "highest_NQR_line_MHz": 6.32}, "Fe": {"Vzz_1e21_V_per_m2": 5.27, "asymmetry": 0.62}, "O": {"Vzz_1e21_V_per_m2": 3.4, "asymmetry": 0.38, "Vzz_axis": "at 35° to its shortest bond (to Fe)", "isotope": "17O", "quadrupole_coupling_size_MHz": 2.1, "highest_NQR_line_MHz": 0.614}, "Se": {"Vzz_1e21_V_per_m2": -6.68, "asymmetry": 0.82}}}, "structure": {"cell": {"a": 6.147, "b": 4.152, "c": 13.07}, "sites": [["Sr", "4c", 0.2445, 0.25, 0.0878], ["Fe", "4c", 0.1358, 0.25, 0.7974], ["O", "4c", 0.3293, 0.25, 0.6849], ["Se", "4c", 0.2438, 0.25, 0.401]], "relaxed_in": "r²SCAN", "starting_structure": "a calculated one from the Open Quantum Materials Database"}, "ground_state": {"method": "r²SCAN", "program": "dft", "energy_above_hull_meV_per_atom": 77, "magnetic_order": "antiferromagnetic"}, "notes_on_the_results": {"notes": ["By Löwdin's projections, O's p orbital along the axis of Vzz holds 1.66 electrons, and the two across it 1.73 each on average. These counts move charge from anions to cations, so they compare only between sites with like neighbours, and to about 0.03 electron. In our tests an imbalance of under 0.2 electron followed the gradient poorly.", "Where the asymmetry is near 1, Vzz's sign and axis say little.", "The remaining notes are on the crystal's structure and ground state.", "Without a U, the gap in r²SCAN of a compound with moments on an open d shell can be several times too narrow."]}, "run_times": {"this_property": ["r²SCAN single point with electric field gradients (16 atoms, 120 k-points, spin-polarised): 46 s on 16 vCPUs (AMD EPYC).", "r²SCAN single point (16 atoms, 120 k-points, spin-polarised): 65 s on 16 vCPUs (AMD EPYC).", "Together these used 30 vCPU-minutes."]}}